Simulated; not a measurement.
{"formula": "V6FeGa", "space_group": "Pm-3", "property": "magnetic ground state among collinear orders", "method": {"name": "r²SCAN", "program": "dft", "known_error": "On metals of V to Ni other than oxides and halides in our tests, it told rightly whether a magnet has a net moment or is an antiferromagnet in 82 of 96, made strong magnets' net moments 14% too large on average, and gave moments to 13 of 22 that have no magnetic order. Its competing phases and elements may have used any of our builds. Put on one zero, their energies agreed within 0.13 meV per atom in nine of ten, but about one magnetic run in fifty ended in another state."}, "notes": ["The moments are spins alone, and a site's is that within a sphere whose radius is about 0.4 of its atom's shortest bond.", "Moments that are too large can reverse the polarisation's sign, as they do in iron.", "r²SCAN puts the magnetic metals Cr, Fe and Co too low in energy beside many of their compounds, so one that has been made can seem unstable, most of all where that element is among its competing phases.", "In our tests r²SCAN made most magnetic metals' net moments too large, a few by over half. A weak moment can be several times too large, and even a large one may not be real."], "caution": "Some of these results are doubtful; see the notes after them.", "values": {"magnetic_order": "ferrimagnetic", "kind_of_order_is_decided_in_this_method": true, "net_moment_μB_per_formula_unit": 0.69, "magnetisation_T": 0.077, "site_moments_μB": {"V": 0.29, "Fe": -1.78}, "spin_polarisation_at_fermi_level_percent": -3, "list_of_orders": [{"order": "parallel spins on Fe with V opposed", "energy_meV_per_magnetic_atom": 0}, {"order": "spins opposed in all of the Fe–Fe pairs at 4.70 Å", "energy_meV_per_magnetic_atom": 37}, {"order": "spins opposed in 1/3 of the Fe–Fe pairs at 4.70 Å", "energy_meV_per_magnetic_atom": 40}, {"order": "no moments", "energy_meV_per_magnetic_atom": 90}]}, "structure": {"cell": {"a": 4.699}, "sites": [["V", "6f", 0.2421, 0, 0.5], ["Fe", "1a", 0, 0, 0], ["Ga", "1b", 0.5, 0.5, 0.5]], "relaxed_in": "r²SCAN", "starting_structure": "a calculated one from the Open Quantum Materials Database"}, "ground_state": {"method": "r²SCAN", "program": "dft", "energy_above_hull_meV_per_atom": 20}, "notes_on_the_results": {"notes": ["By their coarse meshes of k-points, the list's energies can be several meV off.", "The polarisation is averaged over about 0.1 eV, and is negative since it favours the minority spin.", "This is the lowest state found from 15 collinear starts. The list's distances and energies, per Fe, are from rougher runs with fewer k-points, on the structure relaxed from parallel spins. With the two compared states relaxed and with the full k-points, the best other state whose large spins aren't parallel lies 41 meV per Fe higher."]}}